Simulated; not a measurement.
{"formula": "Eu3HgO", "space_group": "Pm-3m", "property": "Bader charges", "method": {"name": "r²SCAN+rVV10, with Bader's analysis of the density", "program": "our DFT code", "known_error": "In our tests on over 100 crystals, our DFT code's and VASP's mean charges of an element differed by 0.01 e in the median, and by about 0.3 e at most, in perchlorates, where our DFT code's match a calculation with all the electrons."}, "notes": ["A Bader charge is not an oxidation state: in a salt it's usually smaller, and in an alloy it also counts how the atoms share the space.", "Our own script averages the atoms' charges, and gives any maximum of the density on a bond between two like atoms of a non-metal or metalloid to those atoms.", "Electrons between the atoms, as in an electride, count as an atom's unless the density has a maximum there.", "The values leave out spin–orbit coupling.", "The remaining notes are on the crystal's structure and ground state.", "r²SCAN puts Eu's filled 4f levels too high, which narrows the gap of a compound of divalent Eu or closes it, and its volume can be 5% too small. It also binds trivalent Eu too weakly, by about 0.6 eV for each Eu atom beyond its usual error, in our test against measurement."], "caution": "The crystal's structure or ground state is in some doubt; see the notes after the results.", "structure": {"cell": {"a": 4.966}, "sites": [["Eu", "3c", 0, 0.5, 0.5], ["Hg", "1a", 0, 0, 0], ["O", "1b", 0.5, 0.5, 0.5]], "relaxed_in": "r²SCAN+rVV10", "starting_structure": "a calculated one from the Alexandria database"}, "values": {"mean_charges_e": {"Eu": 1.13, "Hg": -1.92, "O": -1.48}, "mean_basin_volumes_Å3": {"Eu": 22.1, "Hg": 42.9, "O": 13.3}}, "ground_state": {"method": "r²SCAN+rVV10", "program": "our DFT code", "energy_above_hull_meV_per_atom": 11, "magnetic_order": "ferromagnetic"}, "notes_on_the_results": {"notes": ["The remaining notes are on the crystal's structure and ground state.", "r²SCAN+rVV10 can choose the wrong magnetic order in a metal."]}, "run_times": {"this_property": ["Our DFT code, r²SCAN+rVV10 single point with Bader charges (5 atoms, 1,024 k-points, spin-polarised): 40 s on 4 vCPUs (AMD EPYC)."]}}